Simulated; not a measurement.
{"property": "capture of carriers at a defect's level", "host": "α-Al₂O₃", "formula": "Al2O3", "space_group": "R-3c", "defect": "C on a site of O next to Zn on a site of Al", "symbol": "C_O–Zn_Al", "level": "(-1/-2)", "method": "Every value is calculated by DFT, and not measured, in our plane-wave PAW DFT code. Each is under its method's name: the screened hybrid HSE06; DD-r²SCAN, which is r²SCAN with a share of 1/ε∞ = 0.322 of unscreened exact exchange; the middle-range hybrid HISS; or plain r²SCAN, whose gap is too narrow. The cell has 190 sites, on r²SCAN's lattice, with one mean-value k-point and smooth cutoffs centred on 510 eV (HSE06 and HISS) and 540 eV (DD-r²SCAN and r²SCAN). Each charge's start came from a search of many sites, shapes and spins in r²SCAN and HSE06, on an earlier build. HSE06 relaxed those starts. To find two states that a downhill path joins, one charge's structure is then given the other charge and relaxed. Each method relaxed both states at those spins, and followed each along the line through the minima, with closed shells kept unpolarised. Lower electronic states were searched for at both minima's structures, and not at the other points. The points take a looser SCF tolerance than the default, which moved a test's energy by under 0.2 meV. Where the carrier leaves its orbital on the defect, the difference of the two curves is extended as a straight line. Levels have Kumagai and Oba's correction (Phys. Rev. B 89, 195205), and count from that method's own band edges. The ions beyond the cell are added, as a second vibration that a point charge displaces, to the relaxation energies, Huang–Rhys factors, light, barriers and cross-sections. Cross-sections follow Alkauskas, Yan and Van de Walle (Phys. Rev. B 90, 075202), on each method's anharmonic curves. All take HSE06's electron–phonon coupling with the bands within 26 meV of the edge, uncorrected for the cell's charge, and a point charge's Sommerfeld factor at HSE06's harmonic mean mass. That analysis is by our own code. There is no spin–orbit coupling, dispersion term, vibrational entropy or narrowing of the gap by vibrations.", "lab_check": {"result": "This kind missed most of the marks that were set before it was compared with measurements. Only its levels passed. The figures are HSE06's, mostly for Si, Ge and GaN, and no gate oxide or silicon nitride was checked.", "levels": "Passed in HSE06 and DD-r²SCAN, and missed in the other two. 55 of 57 were found, and missed by 0.13 eV on average (10% of the gap), and by up to 0.67. DD-r²SCAN's missed by 0.13, HISS's by 0.18 and r²SCAN's by 0.28. Differences within a host missed by 0.14 eV, which is 90% of their mean size, though those over 0.2 eV had the right sign in 93% of pairs. The only three in oxides (Ga₂O₃ and ZnO) were all about 0.4 eV too shallow (34 to 71% of their depth). HSE06's gaps of GaN and AlN are 8% too narrow, and the other hybrids' 5 to 16% too wide. Oxides' gaps may be further off.", "relaxation_energies": "Missed. 20 were too large by 0.17 eV on average (53% of the measured mean), as an offset and not a factor, and the other hybrids' were larger still. In GaN about 0.07 eV of that comes from how the measured ones are defined. Changes within a host were good to 28%, and those over 0.1 eV had the right sign in 96% of pairs. Ten phonon energies were 37% too low, largely as they leave out the ions beyond the cell.", "light": "Missed. All 16 energies were too low, by 0.45 eV on average (17%; DD-r²SCAN's missed by 12% and HISS's by 11%) and by up to 1.3 in ZnO, though changes over 0.2 eV within a host all had the right sign. Ten widths in GaN were within 11% on average, but their order was unreliable.", "cross_sections": "Missed badly. 30 of 44 got a value. The 16 that release under three times their relaxation energy were off by a median factor of 10, and by up to 10⁵. The other 14 were off by a median factor of about 6,000, and by up to 10¹⁰ or more, nearly all too low, as were all 7 at attractive centres.", "barriers": "Missed. The cross-sections' own had a value for only 11, which missed by 0.02 eV on average, or as much as their size. Of the 16 classical barriers on the curves, 8 were under 0.1 eV, and the rest were 0.12 to 2.3 eV. So a high barrier or a small cross-section here doesn't show that the real capture is slow."}, "known_error": "A random sample, of 69 levels of 25 defects, was repeated in HSE06 in a cell about twice as large, at one k-point. In gaps over 2 eV the levels moved by 0.3% of the gap on average, the relaxation energies by 1.5% of their mean and the barriers by 5% of theirs. In narrower gaps those were 1.3%, 7% and 27%, the last mostly in a few cases. Cross-sections typically moved under twofold, but at worst by over 10⁵ (in Ge). By the later, fuller set of those repeats, about one in nine distances between the minima, and one in seven Huang–Rhys factors, moved by 10% or more. Searching 26 crossings in all coordinates changed their barriers by about 20% of their mean, and lowered 5 by over 0.1 eV. In a small cell, VASP's HSE06 repeated 172 sums of the two relaxation energies to 0.3% of their mean in the wider gaps, and to 0.5% in the narrower. In one more it ended in another electronic state, and was 55% higher. A barrier that rests on an extended curve is rough. Searching 61 defects again, with three times the random moves, found a lower state at 7 of their 183 stable charges (4%).", "definitions": "Q is the mass-weighted distance along the straight line from the higher charge's minimum (x = 0) to the lower's (x = 1). A charge's relaxation energy is its energy at the other's structure above its own minimum. Its phonon energy is from the cell's curvature along Q about that minimum, and its Huang–Rhys factor counts the phonons in its relaxation. A barrier on the curves is the least classical energy at which the two states meet, with the carrier at its band's edge. Tunnelling or a crossing off the line can make a real activation energy far lower, and a repulsive centre's field adds to it. Marcus's is (released − λ)²/4λ, for the mean relaxation energy λ, where the two are within twofold. A capture is inverted if it releases more than the final charge's relaxation energy. Light's energies are vertical ones, between the level and that band's edge. They're given where they lie in the gap and both charges keep the carrier on the defect, and don't show that it glows. A width is at half height, for a Gaussian. It takes one vibration along the line for all those in the cell, and so is narrower than they would give wherever soft and stiff ones both take part. A cross-section is for direct capture by many phonons alone, into one final structure, and is the coefficient over √(3kT/m), with the density-of-states mass. It leaves out capture through excited or hydrogen-like states, other vibrations, Auger capture and light, so a real one can be far larger. The carrier is taken to be in its band, though many oxides trap holes by themselves. A host's atom between the sites, with an empty site beside it, has sometimes just swung aside by about 1 Å, with its bonds whole. A small v is a vacancy.", "notes_with_values_in_HSE06_unless_they_name_another_method": ["Some of these results are doubtful; see the notes after them."], "band_gap_eV": {"HSE06": 8.11, "DD-r²SCAN": 10.15, "HISS": 9.45, "r²SCAN": 7.15}, "level_above_valence_band_eV": {"HSE06": 4.62, "DD-r²SCAN": 5.77, "HISS": 5.33, "r²SCAN": 3.9}, "distance_between_the_minima_u½Å": {"HSE06": 1.56, "DD-r²SCAN": 1.62, "HISS": 1.63, "r²SCAN": 1.48}, "longest_move_of_an_atom_Å": {"HSE06": 0.14, "DD-r²SCAN": 0.14, "HISS": 0.14, "r²SCAN": 0.14}, "part_of_each_relaxation_energy_from_ions_beyond_the_cell_eV": 0.39, "states": [{"charge": -1, "net_spin_μB": 2, "structure_in_HSE06": "One Zn lies on a 6-fold site of Al, with 5 O at 1.95 to 2.27 Å and 1 C at 2.14 Å. One C lies on a 4-fold site of O, with 3 Al at 1.91 to 2.07 Å and 1 Zn at 2.14 Å. Those two atoms are 2.14 Å apart.", "relaxation_energy_eV": {"HSE06": 1.3, "DD-r²SCAN": 1.4, "HISS": 1.41, "r²SCAN": 1.22}, "phonon_energy_meV": {"HSE06": 56, "DD-r²SCAN": 57, "HISS": 57, "r²SCAN": 57}, "Huang_Rhys_factor": {"HSE06": 20.0, "DD-r²SCAN": 21.0, "HISS": 22.0, "r²SCAN": 18.0}}, {"charge": -2, "net_spin_μB": 1, "structure_in_HSE06": "One Zn lies on a 6-fold site of Al, with 5 O at 1.96 to 2.28 Å and 1 C at 2.04 Å. One C lies on a 4-fold site of O, with 3 Al at 1.87 to 1.94 Å and 1 Zn at 2.04 Å. Those two atoms are 2.04 Å apart.", "relaxation_energy_eV": {"HSE06": 1.36, "DD-r²SCAN": 1.45, "HISS": 1.46, "r²SCAN": 1.3}, "phonon_energy_meV": {"HSE06": 58, "DD-r²SCAN": 59, "HISS": 59, "r²SCAN": 59}, "Huang_Rhys_factor": {"HSE06": 20.0, "DD-r²SCAN": 22.0, "HISS": 22.0, "r²SCAN": 19.0}}], "electron_capture": {"reaction": "C_O–Zn_Al(-1) + e⁻ → C_O–Zn_Al(-2)", "centre": "repulsive", "energy_released_eV": {"HSE06": 3.49, "DD-r²SCAN": 4.37, "HISS": 4.12, "r²SCAN": 3.25}, "barrier_on_the_curves_eV": {"HSE06": 0.83, "DD-r²SCAN": 1.47, "HISS": 1.2, "r²SCAN": 0.72}, "Marcus's_barrier_eV": {"HSE06": 0.88, "DD-r²SCAN": 1.53, "HISS": 1.26, "r²SCAN": 0.78}, "emitted_light_eV": {"HSE06": 2.13, "DD-r²SCAN": 2.92, "HISS": 2.66, "r²SCAN": 1.95}, "its_width_at_0_K_eV": {"HSE06": 0.74, "DD-r²SCAN": 0.76, "HISS": 0.76, "r²SCAN": 0.73}, "absorbed_light_that_frees_the_carrier_eV": {"HSE06": 4.79, "DD-r²SCAN": 5.77, "HISS": 5.53, "r²SCAN": 4.47}, "direct_multiphonon_cross_section_at_300_K_cm²": {"HSE06": "under 1e-24", "DD-r²SCAN": "under 1e-24", "HISS": "under 1e-24", "r²SCAN": 1.8e-24}, "in_HSE06": {"coupling_eV_per_u½Å": 0.0036, "coupling_taken_at": "C_O–Zn_Al(-2)", "Sommerfeld_factor_at_300_K": 0.011}}, "hole_capture": {"reaction": "C_O–Zn_Al(-2) + h⁺ → C_O–Zn_Al(-1)", "centre": "attractive", "energy_released_eV": {"HSE06": 4.62, "DD-r²SCAN": 5.77, "HISS": 5.33, "r²SCAN": 3.9}, "barrier_rests_on_an_extended_curve_in": "HSE06, DD-r²SCAN, HISS and r²SCAN", "barrier_on_the_curves_eV": {"HSE06": "over 2.5", "DD-r²SCAN": "over 2.5", "HISS": "over 2.5", "r²SCAN": 1.89}, "Marcus's_barrier_eV": {"HSE06": 2.05, "DD-r²SCAN": "over 2.5", "HISS": "over 2.5", "r²SCAN": 1.39}, "emitted_light_eV": {"HSE06": 3.33, "DD-r²SCAN": 4.38, "HISS": 3.92, "r²SCAN": 2.68}, "its_width_at_0_K_eV": {"HSE06": 0.71, "DD-r²SCAN": 0.73, "HISS": 0.74, "r²SCAN": 0.69}, "absorbed_light_that_frees_the_carrier_eV": {"HSE06": 5.98, "DD-r²SCAN": 7.23, "HISS": 6.79, "r²SCAN": 5.2}, "doubts_on_the_cross_section": "In HSE06 the capture releases over three times its relaxation energy, where one vibration gives far too little, and other routes usually take over. An attractive centre often captures much faster through its hydrogen-like states.", "direct_multiphonon_cross_section_at_300_K_cm²": {"HSE06": "under 1e-24", "DD-r²SCAN": "under 1e-24", "HISS": "under 1e-24", "r²SCAN": "under 1e-24"}, "in_HSE06": {"coupling_eV_per_u½Å": 0.0024, "coupling_taken_at": "C_O–Zn_Al(-1)", "Sommerfeld_factor_at_300_K": 31.0}}, "agreement_between_methods": {"the_level_lies": {"in the gap's upper half": "HSE06, DD-r²SCAN, HISS and r²SCAN"}, "the_lower_barrier_on_the_curves_is": {"the electron's": "HSE06, DD-r²SCAN, HISS and r²SCAN"}, "the_electron's_capture_is": {"inverted": "HSE06, DD-r²SCAN, HISS and r²SCAN"}, "the_hole's_capture_is": {"inverted": "HSE06, DD-r²SCAN, HISS and r²SCAN"}, "range_of_λ_among_the_hybrids_as_percent_of_its_mean": 8}, "atoms_in_HSE06": {"orbital_that_takes_the_carrier": "By Löwdin's projections at x = 0.5 and one k-point, which can make like atoms differ, it has 63% on C1 (mostly p) and 7% on O4 (mostly p), and 0% on the half of the atoms that is furthest from the defect.", "bonds_and_near_distances_that_change_most_Å_from_-1_to_-2": ["Al3–C1 2.070 → 1.942", "Zn1–C1 2.142 → 2.039", "O6–Al2 1.978 → 2.063", "Al1–O7 1.901 → 1.978", "C1–Al2 1.944 → 1.867", "O8–Al2 1.899 → 1.959"], "columns": "atom | place at x = 0, in Å from the defect's middle | move to x = 1, in Å | moments at x = 0 and 1, in μB | Bader charges likewise", "nearest_atoms": ["Zn1 | 0.38 0.66 0.75 | -0.03 0.00 -0.09 | 0.13 0.09 | 1.34 1.30", "C1 | -0.38 -0.66 -0.75 | 0.06 0.03 -0.02 | 1.15 0.56 | -1.61 -2.19", "Al1 | -2.04 -0.68 0.19 | 0.08 -0.03 -0.05 | 0.07 0.05 | 2.55 2.54", "Al2 | 0.52 -2.12 -1.66 | -0.06 0.00 0.08 | 0.11 0.05 | 2.55 2.54", "O1 | -1.39 0.55 1.54 | -0.01 0.00 0.01 | 0.02 0.01 | -1.64 -1.66", "O2 | 1.23 2.27 1.46 | -0.01 0.00 -0.01 | 0.00 0.00 | -1.64 -1.65", "O3 | 1.45 -0.83 1.45 | 0.01 0.01 0.01 | 0.04 0.04 | -1.64 -1.65", "Al3 | 0.53 0.66 -2.06 | -0.01 -0.01 0.09 | 0.10 0.05 | 2.57 2.56", "O4 | -0.27 1.98 -0.83 | 0.01 0.13 -0.04 | 0.07 0.00 | -1.65 -1.69", "O5 | 2.00 0.65 -0.84 | 0.07 0.03 0.01 | 0.04 0.01 | -1.68 -1.70", "O6 | 1.22 -0.83 -2.99 | 0.01 0.00 -0.01 | 0.00 0.00 | -1.73 -1.73", "O7 | -3.47 -0.72 1.45 | 0.02 -0.01 -0.01 | 0.00 0.00 | -1.73 -1.73", "O8 | 1.21 -3.36 -2.92 | -0.02 0.00 0.02 | 0.00 0.00 | -1.73 -1.73"]}, "curves_in_HSE06": {"columns": "x | Q in u½Å | the cell's energy in eV above its own minimum, of C_O–Zn_Al(-1) | of C_O–Zn_Al(-2). Brackets mark a point that the curve leaves out, as one charge's electrons are changing their state there or before it, and a dash one that wasn't obtained.", "points": ["-1.70 | -2.64 | 2.598 | (6.564)", "-1.24 | -1.94 | 1.399 | 4.666", "-0.81 | -1.27 | 0.600 | 3.094", "-0.39 | -0.61 | 0.140 | 1.848", "0.00 | 0.00 | 0.000 | 0.963", "0.25 | 0.39 | 0.057 | 0.545", "0.50 | 0.78 | 0.226 | 0.244", "0.75 | 1.17 | 0.509 | 0.061", "1.00 | 1.56 | 0.903 | 0.000", "1.38 | 2.15 | 1.710 | 0.143", "1.77 | 2.76 | 2.810 | 0.604", "2.18 | 3.39 | (4.166) | 1.404", "2.59 | 4.04 | (5.815) | 2.606"]}, "repeats": {"HSE06_in_80_sites_at_one_k_point": {"level_above_valence_band_eV": 4.68, "distance_u½Å": 1.47, "relaxation_energies_eV": [1.31, 1.37], "barriers_eV": {"electron": 0.76, "hole": "over 2.5"}, "sum_of_that_cell's_own_two_relaxation_energies_at_those_structures_eV": {"HSE06 in our DFT code": 1.626, "HSE06 in VASP 6.6.1, at 600 eV": 1.631, "the RPA on HSE06's orbitals, in our DFT code, for which one k-point is rough, above all in a narrow gap": 1.685}}, "HSE06_in_380_sites_at_one_k_point": {"level_above_valence_band_eV": 4.63, "distance_u½Å": 1.59, "relaxation_energies_eV": [1.29, 1.35], "barriers_eV": {"electron": 0.83, "hole": "over 2.5"}, "cross_sections_at_300_K_cm²": {"electron": "under 1e-24", "hole": "under 1e-24"}}}, "host_crystal": {"primitive_cell_Å": ["-4.7596 0.0000 0.0000", "2.3798 -4.1219 0.0000", "-2.3798 1.3740 4.3321"], "supercell_matrix": [[-2, -3, -1], [0, 2, -1], [3, 0, -1]], "nearest_image_Å": 12.7, "means_over_directions_in_r²SCAN": {"optical_permittivity": 3.1, "static_permittivity": 10.1, "mean_longitudinal_optical_phonon_meV": 108}, "masses_of_one_band_and_valley_in_HSE06": {"electron": {"density_of_states": 0.38, "harmonic_mean": 0.38}, "hole": {"density_of_states": 2.1, "harmonic_mean": 0.9}}}, "notes_on_the_results": {"notes_with_values_in_HSE06_unless_they_name_another_method": ["This C_O–Zn_Al(-2) lies 0.32 eV above the lowest that was found at that charge, which is no longer the defect as it's named. The level between the two charges' lowest states is at 4.30 eV from the valence band's edge.", "In the search for starts this pair at -2 lay above its separated parts at every Fermi level, so there it isn't bound, and would last only while they can't move."]}, "run_times": ["HSE06 relaxation and search for lower electronic states in our DFT code, 3 runs (190 atoms): 25 to 33 s each on one H100.", "HSE06 in our DFT code: both charges' relaxations, the points of both curves, and the searches for lower electronic states, 3 runs (80 to 380 atoms): 91 to 614 s each on one H100.", "HSE06 relaxation of the perfect supercell, and band edges in the primitive cell, in our DFT code, 3 runs (80 to 380 atoms): 9 to 22 s each on one H200.", "HSE06 electron–phonon couplings with the band edges in our DFT code, 2 runs (190 to 380 atoms): 146 to 471 s each on one H100.", "DD-r²SCAN in our DFT code: both charges' relaxations, the points of both curves, and the searches for lower electronic states (190 atoms): 362 s on one H100.", "DD-r²SCAN relaxation of the perfect supercell, and band edges in the primitive cell, in our DFT code (190 atoms): 14 s on one H200.", "HISS in our DFT code: both charges' relaxations, the points of both curves, and the searches for lower electronic states (190 atoms): 258 s on one H100.", "HISS relaxation of the perfect supercell, and band edges in the primitive cell, in our DFT code (190 atoms): 28 s on one H200.", "r²SCAN in our DFT code: both charges' relaxations, the points of both curves, and the searches for lower electronic states (190 atoms): 914 s on 32 vCPUs (Intel Xeon 6975P-C).", "r²SCAN relaxation of the perfect supercell, and band edges in the primitive cell, in our DFT code (190 atoms): 12 s on 32 vCPUs (AMD EPYC).", "two points in the RPA on HSE06's orbitals in our DFT code, in the small cell, 2 runs (80 atoms): 119 to 131 s each on one H100."]}